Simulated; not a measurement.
{"film": "amorphous Ga₂O₃", "defect": "one added H", "method": "Plane-wave PAW DFT in VASP 6.6.1, with the potentials In_d, Ga_d_GW, Zn, O and H, at 450 eV, in a periodic amorphous cell of about 72 metal atoms, made self-consistent at the one k-point (¼, ¼, ¼). Each run begins with a rough one in PBEsol, which in a charged cell gives a BRMIX warning, as it starts from neutral atoms. Every run is a single point at a structure that r²SCAN relaxed in our DFT code, in a cell that a learned potential had quenched. A defect's structure is a minimum from a search about one site. It needn't be the lowest there, nor its charge the stable one. The cell has one defect for about 100 O, and a uniform background cancels any charge. Its O are matched to the perfect film's by the least movement, which also names any vacant site, and a distance from the defect is from the nearest of that site and its H. r²SCAN and LAK are meta-GGAs, and HSE06 is a screened hybrid. A shift is a core electron's binding energy, as XPS sees it, less its element's mean in the perfect cell. An initial-state shift has no hole, and is that of the depth of r²SCAN's 1s level, for the metals too. A shift with the hole comes from the cost in total energy of taking an electron from one atom's O 1s, In 3d, Ga 2p or Zn 2p shell and out of the cell, while the valence electrons relax, without spin, and the atoms and the other core electrons are held. That cost less the 1s level's depth is set against its mean over eight O, or two atoms of that metal, drawn at random from the perfect cell, and the difference is added to the initial-state shift. A defect's cell is aligned with the perfect one on the levels of the half of the atoms that lie furthest from the defect. The atoms described are any hydroxyl's O, the nearest metal to any H on metal and, where electrons are trapped, the nearby metal or pair of metals whose spheres gain most s electrons in r²SCAN. Beside an H, those must also match the metals that hold the electrons in our DFT code. If that leaves no O or no metal, the most changed one is added, which is that within 4 Å whose 1s level the defect moves most, up or down. In, Ga and Zn count as bonded to O within 2.65, 2.35 and 2.5 Å, and to H within 2.45, 2.2 and 2.25, and H to O within 1.3.", "film's_making": "The film is modelled by 8 cubic, periodic and stoichiometric cells of 180 atoms, with no surface and no hydrogen of their own. A learned potential cooled each from a melt, at 10 K/ps from 1,900 to 700 K, at no pressure. r²SCAN relaxed the cells to zero pressure, though a cube keeps a shear stress of about 1 GPa, and aged them: it put a vacancy (neutral, and +2) or a proton at each O, or a hydride beside each metal atom, relaxed, undid that and relaxed again, and kept any form that was over 0.04 eV lower with no O–O or metal–metal bond. A wider search can still find lower ones. A sputtered or ALD film isn't made so, and its structure may differ.", "known_errors": "An initial-state shift can have the wrong sign beside a defect: in our first 450 or so defects, r²SCAN's hole added 0.4 to 1.0 eV at a hydroxyl, and took 0.3 to 1.0 eV from a metal with trapped electrons, 0.2 ± 0.1 from a hydride's metal and 0.1 ± 0.2 from an O beside a vacancy. Beside a charged defect that was alone, with no free carriers, the shifts would be roughly 0.2 eV higher for each positive charge and lower for each negative one, which can be 100% of them, and that isn't added. The few drawn atoms leave the zero of the shifts with a hole unsure by about 0.04 eV, or 8% of a shift of 0.5 eV. In five defects' cells, a cutoff of 600 eV or four k-points moved r²SCAN's shifts by at most 0.01 eV, or 2% of their mean size. Between gases, such shifts were within about 5% of those of PySCF with all electrons, though each metal had only two or three gases. No larger cell was tried, and no second code has repeated a film.", "lab_check": "Against hydroxyls' measured O 1s shifts in eight crystalline hydroxides and oxyhydroxides, r²SCAN's were 14% (0.16 eV) off on average, mostly too small, which passes our bar of 25%. LAK's and HSE06's were 12% off. In amorphous InGaZnO₄, ZnGa₂O₄ and ZnAl₂O₄, seven separations of O 1s from a metal's line, less the same in that metal's own oxide, were 92% (0.23 eV) off in r²SCAN, which misses that bar, though the sources themselves scatter by 0.1 to 0.3 eV. The shifts of metal–metal bonds in GaSe and InSe had the right sign and were 33% too small, but are too few for a test. No shift at a vacancy or a hydride was checked.", "series": "XPS shifts: added H atoms in amorphous Ga₂O₃", "cell": {"name": "cell 1, site 107", "atoms_with_no_defect": "Ga72 O108", "side_Å": 12.95, "film's_density_g/cm³": 5.26}, "charge": "−1", "hydrogen_is": "a hydroxyl", "atoms_within_4_Å_of_the_defect_or_described_below,_by_their_numbers_in_this_cell,_xyz_in_Å": "H 180: 0.00 0.00 0.00; O 107: 0.80 -0.50 -0.37; Ga 9: -1.57 1.03 0.63; Ga 44: 0.66 -2.37 -0.29; Ga 41: 2.51 -0.11 0.41; O 156: 1.51 0.29 2.05; O 76: -0.92 -1.55 2.41; Ga 59: 0.86 -1.26 2.70; O 83: 1.66 -2.39 1.33; O 143: -1.05 -3.03 -0.03; O 96: 1.71 2.37 -1.72; O 175: 1.01 -2.48 -2.08; O 78: -1.09 3.11 1.15; O 103: 3.21 -0.47 -1.30; O 106: 3.02 1.71 0.56; O 99: -2.25 1.08 2.50; O 84: -2.90 2.04 -0.44; O 158: -0.09 -0.20 -3.59; Ga 2: 1.62 2.06 2.57; O 100: -2.10 -1.87 -2.48; Ga 15: -2.27 -2.52 1.65; Ga 22: -0.38 -1.97 -3.22; Ga 43: 2.90 1.02 -2.42", "about_this_form": ["Its H is bonded as at charge +1, and metals nearby trap the two further electrons. Except in Ga-rich films with no In, such forms nearly always lie over their site's form at +1 in HSE06, even with the Fermi level at the conduction edge."], "atoms": [{"line": "O 1s of atom 107", "is": "a hydroxyl's O", "neighbours_(and_how_many_O_each_metal_has)": "Ga at 1.88 Å (5 O), Ga at 1.92 Å (5 O); H at 1.012 Å", "from_the_defect_Å": 1.01, "in_the_perfect_film": "Ga at 1.77 Å (4 O), Ga at 1.80 Å (4 O)", "moved_from_there_Å": 1.25, "initial-state_shift_in_r²SCAN_eV": -0.22, "of_which_the_change_from_the_perfect_film_eV": 0.42, "shift_with_the_hole_eV": {"r²SCAN": -0.1, "LAK": -0.07, "HSE06": -0.15}}, {"line": "Ga 2p of atom 9", "is": "a metal with a share of the trapped electrons", "neighbours": "O at 1.98, 1.99 and 2.20 Å; nearest metal Ga at 2.96 Å", "from_the_defect_Å": 1.98, "in_the_perfect_film": "O at 1.77, 1.87, 1.90 and 2.00 Å; nearest metal Ga at 2.91 Å", "moved_from_there_Å": 0.19, "s_electrons_gained_in_r²SCAN": 0.33, "initial-state_shift_in_r²SCAN_eV": -0.88, "of_which_the_change_from_the_perfect_film_eV": -1.07, "shift_with_the_hole_eV": {"r²SCAN": -1.2, "LAK": -1.17, "HSE06": -1.34}}], "other_atoms_within_4_Å": {"columns": "the atom (and its neighbours), its distance from the defect in Å, its initial-state shift in r²SCAN, and the change in that from the perfect film, in eV", "rows": ["Ga 44 (5 O, was 4 O) 2.48 0.11 0.12", "Ga 41 (5 O) 2.54 -0.38 -0.46", "O 156 (Ga3) 2.56 -0.44 -0.48", "O 76 (Ga3) 3.01 -0.27 0.06", "Ga 59 (4 O, was 5 O) 3.10 -0.18 -0.17", "O 83 (Ga3, was Ga4) 3.20 0.41 -0.28", "O 143 (Ga4) 3.21 0.47 0.10", "O 96 (Ga3) 3.39 0.40 -0.09", "O 175 (Ga3) 3.39 -0.28 -0.07", "O 78 (Ga4) 3.49 -0.25 -0.45", "O 103 (Ga3) 3.50 -0.51 -0.57", "O 106 (Ga3, was Ga4) 3.52 -0.55 -0.13", "O 99 (Ga3) 3.53 -0.76 -0.62", "O 84 (Ga3) 3.57 -0.32 -0.62", "O 158 (Ga3) 3.60 -0.53 0.05", "Ga 2 (4 O, was 5 O) 3.68 -0.53 -0.07", "O 100 (Ga3) 3.75 0.14 0.04", "Ga 15 (5 O) 3.77 -0.19 0.05", "Ga 22 (4 O) 3.79 -0.30 0.06", "Ga 43 (4 O) 3.91 -0.07 -0.13"]}, "initial-state_shifts_in_r²SCAN_of_the_cell's_107_O_other_than_a_hydroxyl's": {"mean_change_from_the_perfect_film_of_the_13_within_4_Å_eV": -0.24, "greatest_eV": {"here": 0.83, "at_the_same_sites_in_the_perfect_film": 0.75}, "number_over_+0.8_eV": {"here": 1, "at_the_same_sites_in_the_perfect_film": 0}}, "rough_addition_to_the_shifts_beside_the_defect_if_it_were_alone,_with_no_background_or_free_carriers,_as_a_point_charge_in_the_film's_calculated_static_permittivity_eV": -0.23, "mean_seconds_for_one_hole_on_16_vCPUs,_with_the_last_two_starting_from_r²SCAN's_orbitals": {"the start in PBEsol": 230, "r²SCAN": 312, "LAK": 354, "HSE06": 2303}, "run_times": ["r²SCAN ground state, with core levels and field gradients, in VASP, 2 runs (180 to 181 atoms): 432 to 492 s each on 16 vCPUs (AMD EPYC).", "single points with a core hole in r²SCAN, then LAK, then HSE06, in VASP, 2 runs (181 atoms): 2,352 to 4,048 s each on 16 vCPUs (AMD EPYC).", "LAK ground state, with core levels and field gradients, in VASP (181 atoms): 722 s on 16 vCPUs (Intel Xeon).", "HSE06 ground state, with core levels and field gradients, in VASP (181 atoms): 3,471 s on 16 vCPUs (AMD EPYC)."]}